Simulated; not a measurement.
{"series": "on hydroxylated wurtzite ZnO(10-10), with 3.0 terminal OH, 3.0 bridging OH and 3.0 H₂O per nm²: M(NMe₂)₄ binds at O–H and loses NMe₂ as HNMe₂", "what_changes": "the central atom M", "about": "These values are gathered from the members' own records, and the series may have further members that aren't given here. A pair of members is compared in the methods that have both. The methods disagree on it if two put it in opposite orders, each by more than any stated margin, and it's otherwise too close to tell if one is within that margin. Signs are counted likewise. A percentage is null where the mean size is within the margin. Agreement between methods doesn't show that they're right.", "quantities": [{"quantity": "the barrier from the lowest earlier minimum on the surface to the saddle, in eV", "methods_and_checks": ["Plane-wave PAW DFT on slabs in the DFT code, with no zero-point terms. A learned potential proposed the structures, r²SCAN+rVV10 converged them, and any other method is a single point on those. This sort of step missed our check against measurements. Against 4 measured apparent activation energies, of silanes with silica's OH and of water with Al–CH₃, with zero-point terms added, r²SCAN+rVV10 was off by 0.27 eV on average (31% of their mean size), and too low in 2. On the same structures the error was 0.26 eV (30%) in HSE06-D3(BJ), 0.28 eV (33%) in rev-vdW-DF2, 0.48 eV (56%) in RPBE. Of 5 differences over 0.3 eV between those cases, r²SCAN+rVV10 had the right sign in 3, and was off by 0.45 eV (55%) on average. One reference was measured in supercritical CO₂, and one is our slope through two measured rates. No barrier of a metal precursor, or on a nitride, was checked. As a rough test of energies, one molecule's ligand exchanges in r²SCAN+rVV10 released this share of a whole cycle's measured heat, which includes the film's condensation: 72% for Al₂O₃. RPBE has no dispersion term, so can put a state that dispersion binds, as it does a large adsorbed molecule, far too high. The methods' agreement is therefore also counted without it."], "members": [{"member": "Hf", "note": "Its own record lists a doubt. DFT also found a path with no barrier, whose end or products lie higher.", "r²SCAN+rVV10": 0.0, "HSE06-D3(BJ)": 0.01, "rev-vdW-DF2": -0.01, "RPBE": -0.04}, {"member": "Sn", "note": "Its own record lists a doubt.", "r²SCAN+rVV10": 0.0, "HSE06-D3(BJ)": 0.0, "rev-vdW-DF2": 0.0, "RPBE": -0.02}, {"member": "Zr", "note": "Its own record lists a doubt. Its path starts with one bond already parted, for which no saddle was located.", "r²SCAN+rVV10": 0.19, "HSE06-D3(BJ)": 0.22, "rev-vdW-DF2": 0.22, "RPBE": 0.32}], "agreement": {"margin": 0.03, "all methods but RPBE": {"on_each_member's_sign": {"agree": 1, "disagree": 0, "too_close_to_tell": 2}, "on_each_pair's_order": {"agree": 2, "disagree": 0, "too_close_to_tell": 1}}, "all methods": {"on_each_member's_sign": {"agree": 1, "disagree": 0, "too_close_to_tell": 2}, "on_each_pair's_order": {"agree": 2, "disagree": 0, "too_close_to_tell": 1}}, "HSE06-D3(BJ) against r²SCAN+rVV10": {"on_each_member's_sign": {"agree": 1, "disagree": 0, "too_close_to_tell": 2}, "on_each_pair's_order": {"agree": 2, "disagree": 0, "too_close_to_tell": 1}, "mean_difference": 0.0133, "mean_absolute_difference_as_percent_of_the_mean_size": 21.1, "mean_absolute_difference_in_changes_between_members_as_percent_of_their_mean_size": 15.8}, "rev-vdW-DF2 against r²SCAN+rVV10": {"on_each_member's_sign": {"agree": 1, "disagree": 0, "too_close_to_tell": 2}, "on_each_pair's_order": {"agree": 2, "disagree": 0, "too_close_to_tell": 1}, "mean_difference": 0.00667, "mean_absolute_difference_as_percent_of_the_mean_size": 21.1, "mean_absolute_difference_in_changes_between_members_as_percent_of_their_mean_size": 21.1}, "RPBE against r²SCAN+rVV10": {"on_each_member's_sign": {"agree": 1, "disagree": 0, "too_close_to_tell": 2}, "on_each_pair's_order": {"agree": 2, "disagree": 0, "too_close_to_tell": 1}, "mean_difference": 0.0233, "mean_absolute_difference_as_percent_of_the_mean_size": 100.0, "mean_absolute_difference_in_changes_between_members_as_percent_of_their_mean_size": 89.5}}}, {"quantity": "the largest rise on the whole way from the reactants to the products, any desorption included, in eV", "methods_and_checks": ["Plane-wave PAW DFT on slabs in the DFT code, with no zero-point terms. A learned potential proposed the structures, r²SCAN+rVV10 converged them, and any other method is a single point on those. This sort of step missed our check against measurements. Against 4 measured apparent activation energies, of silanes with silica's OH and of water with Al–CH₃, with zero-point terms added, r²SCAN+rVV10 was off by 0.27 eV on average (31% of their mean size), and too low in 2. On the same structures the error was 0.26 eV (30%) in HSE06-D3(BJ), 0.28 eV (33%) in rev-vdW-DF2, 0.48 eV (56%) in RPBE. Of 5 differences over 0.3 eV between those cases, r²SCAN+rVV10 had the right sign in 3, and was off by 0.45 eV (55%) on average. One reference was measured in supercritical CO₂, and one is our slope through two measured rates. No barrier of a metal precursor, or on a nitride, was checked. As a rough test of energies, one molecule's ligand exchanges in r²SCAN+rVV10 released this share of a whole cycle's measured heat, which includes the film's condensation: 72% for Al₂O₃. RPBE has no dispersion term, so can put a state that dispersion binds, as it does a large adsorbed molecule, far too high. The methods' agreement is therefore also counted without it."], "members": [{"member": "Hf", "note": "Its own record lists a doubt. DFT also found a path with no barrier, whose end or products lie higher.", "r²SCAN+rVV10": 0.09, "HSE06-D3(BJ)": 0.01, "rev-vdW-DF2": 0.0, "RPBE": 0.96}, {"member": "Sn", "note": "Its own record lists a doubt.", "r²SCAN+rVV10": 0.37, "HSE06-D3(BJ)": 0.22, "rev-vdW-DF2": 0.31, "RPBE": 1.11}, {"member": "Zr", "note": "Its own record lists a doubt. Its path starts with one bond already parted, for which no saddle was located.", "r²SCAN+rVV10": 0.24, "HSE06-D3(BJ)": 0.22, "rev-vdW-DF2": 0.22, "RPBE": 0.81}], "agreement": {"margin": 0.03, "all methods but RPBE": {"on_each_member's_sign": {"agree": 2, "disagree": 0, "too_close_to_tell": 1}, "on_each_pair's_order": {"agree": 2, "disagree": 0, "too_close_to_tell": 1}}, "all methods": {"on_each_member's_sign": {"agree": 2, "disagree": 0, "too_close_to_tell": 1}, "on_each_pair's_order": {"agree": 1, "disagree": 1, "too_close_to_tell": 1}}, "HSE06-D3(BJ) against r²SCAN+rVV10": {"on_each_member's_sign": {"agree": 2, "disagree": 0, "too_close_to_tell": 1}, "on_each_pair's_order": {"agree": 2, "disagree": 0, "too_close_to_tell": 1}, "mean_difference": -0.0833, "mean_absolute_difference_as_percent_of_the_mean_size": 35.7, "mean_absolute_difference_in_changes_between_members_as_percent_of_their_mean_size": 46.4}, "rev-vdW-DF2 against r²SCAN+rVV10": {"on_each_member's_sign": {"agree": 2, "disagree": 0, "too_close_to_tell": 1}, "on_each_pair's_order": {"agree": 3, "disagree": 0}, "mean_difference": -0.0567, "mean_absolute_difference_as_percent_of_the_mean_size": 24.3, "mean_absolute_difference_in_changes_between_members_as_percent_of_their_mean_size": 25.0}, "RPBE against r²SCAN+rVV10": {"on_each_member's_sign": {"agree": 3, "disagree": 0}, "on_each_pair's_order": {"agree": 2, "disagree": 1}, "mean_difference": 0.727, "mean_absolute_difference_as_percent_of_the_mean_size": 311.4, "mean_absolute_difference_in_changes_between_members_as_percent_of_their_mean_size": 107.1}}}, {"quantity": "the saddle's energy from the gas, in eV", "methods_and_checks": ["Plane-wave PAW DFT on slabs in the DFT code, with no zero-point terms. A learned potential proposed the structures, r²SCAN+rVV10 converged them, and any other method is a single point on those. This sort of step missed our check against measurements. Against 4 measured apparent activation energies, of silanes with silica's OH and of water with Al–CH₃, with zero-point terms added, r²SCAN+rVV10 was off by 0.27 eV on average (31% of their mean size), and too low in 2. On the same structures the error was 0.26 eV (30%) in HSE06-D3(BJ), 0.28 eV (33%) in rev-vdW-DF2, 0.48 eV (56%) in RPBE. Of 5 differences over 0.3 eV between those cases, r²SCAN+rVV10 had the right sign in 3, and was off by 0.45 eV (55%) on average. One reference was measured in supercritical CO₂, and one is our slope through two measured rates. No barrier of a metal precursor, or on a nitride, was checked. As a rough test of energies, one molecule's ligand exchanges in r²SCAN+rVV10 released this share of a whole cycle's measured heat, which includes the film's condensation: 72% for Al₂O₃. RPBE has no dispersion term, so can put a state that dispersion binds, as it does a large adsorbed molecule, far too high. The methods' agreement is therefore also counted without it."], "members": [{"member": "Hf", "note": "Its own record lists a doubt. DFT also found a path with no barrier, whose end or products lie higher.", "r²SCAN+rVV10": -1.64, "HSE06-D3(BJ)": -1.49, "rev-vdW-DF2": -1.19, "RPBE": 0.92}, {"member": "Sn", "note": "Its own record lists a doubt.", "r²SCAN+rVV10": -1.44, "HSE06-D3(BJ)": -1.22, "rev-vdW-DF2": -1.03, "RPBE": 1.09}, {"member": "Zr", "note": "Its own record lists a doubt. Its path starts with one bond already parted, for which no saddle was located.", "r²SCAN+rVV10": -1.49, "HSE06-D3(BJ)": -1.34, "rev-vdW-DF2": -1.13, "RPBE": 0.81}], "agreement": {"margin": 0.03, "all methods but RPBE": {"on_each_member's_sign": {"agree": 3, "disagree": 0}, "on_each_pair's_order": {"agree": 3, "disagree": 0}}, "all methods": {"on_each_member's_sign": {"agree": 0, "disagree": 3}, "on_each_pair's_order": {"agree": 2, "disagree": 1}}, "HSE06-D3(BJ) against r²SCAN+rVV10": {"on_each_member's_sign": {"agree": 3, "disagree": 0}, "on_each_pair's_order": {"agree": 3, "disagree": 0}, "mean_difference": 0.173, "mean_absolute_difference_as_percent_of_the_mean_size": 11.4, "mean_absolute_difference_in_changes_between_members_as_percent_of_their_mean_size": 35.0}, "rev-vdW-DF2 against r²SCAN+rVV10": {"on_each_member's_sign": {"agree": 3, "disagree": 0}, "on_each_pair's_order": {"agree": 3, "disagree": 0}, "mean_difference": 0.407, "mean_absolute_difference_as_percent_of_the_mean_size": 26.7, "mean_absolute_difference_in_changes_between_members_as_percent_of_their_mean_size": 45.0}, "RPBE against r²SCAN+rVV10": {"on_each_member's_sign": {"agree": 0, "disagree": 3}, "on_each_pair's_order": {"agree": 2, "disagree": 1}, "mean_difference": 2.46, "mean_absolute_difference_as_percent_of_the_mean_size": 161.7, "mean_absolute_difference_in_changes_between_members_as_percent_of_their_mean_size": 130.0}}}, {"quantity": "the adsorption energy, in eV", "methods_and_checks": ["Plane-wave PAW DFT on slabs in the DFT code, with no zero-point terms. A learned potential proposed the structures, r²SCAN+rVV10 converged them, and any other method is a single point on those. This sort of step missed our check against measurements. Against 4 measured apparent activation energies, of silanes with silica's OH and of water with Al–CH₃, with zero-point terms added, r²SCAN+rVV10 was off by 0.27 eV on average (31% of their mean size), and too low in 2. On the same structures the error was 0.26 eV (30%) in HSE06-D3(BJ), 0.28 eV (33%) in rev-vdW-DF2, 0.48 eV (56%) in RPBE. Of 5 differences over 0.3 eV between those cases, r²SCAN+rVV10 had the right sign in 3, and was off by 0.45 eV (55%) on average. One reference was measured in supercritical CO₂, and one is our slope through two measured rates. No barrier of a metal precursor, or on a nitride, was checked. As a rough test of energies, one molecule's ligand exchanges in r²SCAN+rVV10 released this share of a whole cycle's measured heat, which includes the film's condensation: 72% for Al₂O₃. RPBE has no dispersion term, so can put a state that dispersion binds, as it does a large adsorbed molecule, far too high. The methods' agreement is therefore also counted without it."], "members": [{"member": "Hf", "note": "Its own record lists a doubt.", "r²SCAN+rVV10": -1.64, "HSE06-D3(BJ)": -1.5, "rev-vdW-DF2": -1.19, "RPBE": 0.96}, {"member": "Sn", "note": "Its own record lists a doubt.", "r²SCAN+rVV10": -1.44, "HSE06-D3(BJ)": -1.22, "rev-vdW-DF2": -1.02, "RPBE": 1.11}], "agreement": {"margin": 0.03, "all methods but RPBE": {"on_each_member's_sign": {"agree": 2, "disagree": 0}, "on_each_pair's_order": {"agree": 1, "disagree": 0}}, "all methods": {"on_each_member's_sign": {"agree": 0, "disagree": 2}, "on_each_pair's_order": {"agree": 1, "disagree": 0}}, "HSE06-D3(BJ) against r²SCAN+rVV10": {"on_each_member's_sign": {"agree": 2, "disagree": 0}, "on_each_pair's_order": {"agree": 1, "disagree": 0}, "mean_difference": 0.18, "mean_absolute_difference_as_percent_of_the_mean_size": 11.7, "mean_absolute_difference_in_changes_between_members_as_percent_of_their_mean_size": 40.0}, "rev-vdW-DF2 against r²SCAN+rVV10": {"on_each_member's_sign": {"agree": 2, "disagree": 0}, "on_each_pair's_order": {"agree": 1, "disagree": 0}, "mean_difference": 0.435, "mean_absolute_difference_as_percent_of_the_mean_size": 28.2, "mean_absolute_difference_in_changes_between_members_as_percent_of_their_mean_size": 15.0}, "RPBE against r²SCAN+rVV10": {"on_each_member's_sign": {"agree": 0, "disagree": 2}, "on_each_pair's_order": {"agree": 1, "disagree": 0}, "mean_difference": 2.57, "mean_absolute_difference_as_percent_of_the_mean_size": 167.2, "mean_absolute_difference_in_changes_between_members_as_percent_of_their_mean_size": 25.0}}}, {"quantity": "the reaction energy, in eV", "methods_and_checks": ["Plane-wave PAW DFT on slabs in the DFT code, with no zero-point terms. A learned potential proposed the structures, r²SCAN+rVV10 converged them, and any other method is a single point on those. This sort of step missed our check against measurements. Against 4 measured apparent activation energies, of silanes with silica's OH and of water with Al–CH₃, with zero-point terms added, r²SCAN+rVV10 was off by 0.27 eV on average (31% of their mean size), and too low in 2. On the same structures the error was 0.26 eV (30%) in HSE06-D3(BJ), 0.28 eV (33%) in rev-vdW-DF2, 0.48 eV (56%) in RPBE. Of 5 differences over 0.3 eV between those cases, r²SCAN+rVV10 had the right sign in 3, and was off by 0.45 eV (55%) on average. One reference was measured in supercritical CO₂, and one is our slope through two measured rates. No barrier of a metal precursor, or on a nitride, was checked. As a rough test of energies, one molecule's ligand exchanges in r²SCAN+rVV10 released this share of a whole cycle's measured heat, which includes the film's condensation: 72% for Al₂O₃. RPBE has no dispersion term, so can put a state that dispersion binds, as it does a large adsorbed molecule, far too high. The methods' agreement is therefore also counted without it."], "members": [{"member": "Hf", "note": "Its own record lists a doubt.", "r²SCAN+rVV10": -1.74, "HSE06-D3(BJ)": -1.78, "rev-vdW-DF2": -1.43, "RPBE": -0.46}, {"member": "Sn", "note": "Its own record lists a doubt.", "r²SCAN+rVV10": -1.34, "HSE06-D3(BJ)": -1.26, "rev-vdW-DF2": -0.98, "RPBE": 0.25}, {"member": "Zr", "note": "Its own record lists a doubt.", "r²SCAN+rVV10": -1.75, "HSE06-D3(BJ)": -1.79, "rev-vdW-DF2": -1.46, "RPBE": -0.47}], "agreement": {"margin": 0.03, "all methods but RPBE": {"on_each_member's_sign": {"agree": 3, "disagree": 0}, "on_each_pair's_order": {"agree": 2, "disagree": 0, "too_close_to_tell": 1}}, "all methods": {"on_each_member's_sign": {"agree": 2, "disagree": 1}, "on_each_pair's_order": {"agree": 2, "disagree": 0, "too_close_to_tell": 1}}, "HSE06-D3(BJ) against r²SCAN+rVV10": {"on_each_member's_sign": {"agree": 3, "disagree": 0}, "on_each_pair's_order": {"agree": 2, "disagree": 0, "too_close_to_tell": 1}, "mean_difference": 0.0, "mean_absolute_difference_as_percent_of_the_mean_size": 3.3, "mean_absolute_difference_in_changes_between_members_as_percent_of_their_mean_size": 29.3}, "rev-vdW-DF2 against r²SCAN+rVV10": {"on_each_member's_sign": {"agree": 3, "disagree": 0}, "on_each_pair's_order": {"agree": 2, "disagree": 0, "too_close_to_tell": 1}, "mean_difference": 0.32, "mean_absolute_difference_as_percent_of_the_mean_size": 19.9, "mean_absolute_difference_in_changes_between_members_as_percent_of_their_mean_size": 17.1}, "RPBE against r²SCAN+rVV10": {"on_each_member's_sign": {"agree": 2, "disagree": 1}, "on_each_pair's_order": {"agree": 2, "disagree": 0, "too_close_to_tell": 1}, "mean_difference": 1.38, "mean_absolute_difference_as_percent_of_the_mean_size": 85.9, "mean_absolute_difference_in_changes_between_members_as_percent_of_their_mean_size": 75.6}}}]}